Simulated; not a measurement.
{"formula": "Tm2S3", "space_group": "Ia-3", "property": "relaxed structure and ground state", "method": {"name": "PBEsol", "program": "VASP 6.6.1", "in_general": "The crystal is relaxed with density functional theory in VASP, a plane-wave PAW code, using PBEsol, a GGA functional, with spin. DFT starts from a learned potential's guess (PET-MAD or PET-OMat) where that lies near the starting structure, and from the starting structure too where the guess goes far. A few collinear magnetic orders are tried wherever a moment survives, and the relaxation keeps the starting symmetry unless such an order lowers it. All this is at 0 K, for perfectly ordered crystals, without zero-point energy, spin–orbit coupling, a Hubbard U or long-range dispersion forces. VASP gives the energies, forces and stresses, and our own optimiser moves the atoms and the cell, with the stress corrected for the finite cutoff.", "caveats": ["Tm's empty 4f level may really lie below the conduction band, and narrow the gap.", "Holding 4f in the core can leave false steps in formation energy against La and Lu, which keep it in the valence. We haven't measured them in PBEsol. A frozen 4f shell overstates the lanthanides' contraction. In our r²SCAN tests against measured cells, insulators' volumes were typically 2% too large with Pr or Nd and 1 to 2% too small with Dy to Tm, against 0.5% too large with Y, La or Lu.", "Our PAW files hold the 4f electrons of Tm in the core, as those of a trivalent ion, so its 4f moments and levels are left out unless a method treats that shell by name."]}, "notes": ["Tm is calculated as trivalent, with its 4f electrons held in the core, so their moment and levels are left out.", "Holding 4f in the core can leave false steps in formation energy against La and Lu, which keep it in the valence. We haven't measured them in PBEsol. A frozen 4f shell overstates the lanthanides' contraction. In our r²SCAN tests against measured cells, insulators' volumes were typically 2% too large with Pr or Nd and 1 to 2% too small with Dy to Tm, against 0.5% too large with Y, La or Lu. Tm's empty 4f level may really lie below the conduction band, and narrow the gap."], "structure": {"cell": {"a": 12.375}, "sites": [["Tm", "8a", 0, 0, 0], ["Tm", "24d", 0.2996, 0, 0.25], ["S", "48e", 0.0885, 0.1442, 0.6334]], "relaxed_in": "PBEsol", "starting_structure": "a measured one from the Crystallography Open Database", "before_relaxation": {"space_group": "Ia-3", "cell": {"a": 12.489}, "sites": [["Tm", "8a", 0, 0, 0], ["Tm", "24d", 0.2978, 0, 0.25], ["S", "48e", 0.0891, 0.1438, 0.6334]]}}, "values": {"volume_Å3_per_atom": 23.69, "density_g_per_cm3": 6.08, "formation_energy_eV_per_atom": -2.111, "band_gap_eV": 2.07, "least_direct_gap_eV": 2.07, "magnetic_order_without_4f_moments": "none"}, "measured": ["Measured at an unlisted temperature: a = 12.489 Å (Zhurnal Neorganicheskoi Khimii 35, 869, 1990; COD 1537163). The relaxed volume is 2.7% smaller. In the measured cell, the relaxed fractional coordinates put every atom within 0.03 Å of its measured place."], "notes_on_the_results": {"notes": ["Relaxed Tm₂S₃: space group Ia-3, 40 atoms in the primitive cell, 23.69 Å³ per atom, 6.08 g/cm³", "Neighbours: Tm1 has 6 S at 2.67 Å [TmS₆ octahedron, angles 83 to 97°]. Tm2 has 6 S (2 at 2.67 and 4 at 2.68 Å). S has 4 Tm (2 at 2.67 and 2 at 2.68 Å). The shortest Tm–Tm distance is 3.97 Å.", "Formation energy: −2.111 eV per atom, from hcp Tm (space group P6_3/mmc) and orthorhombic S₈ (space group Fddd).", "Magnetism: no moments survive from a start with parallel spins. Tm's 4f moment is left out, since its 4f electrons are held in the core.", "Band gap (PBEsol): 2.07 eV, direct, at Γ."]}, "run_times": {"this_calculation": ["The learned potential PET-OMat, first guess at the structure, which DFT may not use (40 atoms): 7 s on 4 vCPUs (Intel Xeon).", "VASP, PBEsol single point, 2 runs (40 atoms): 1.8 min (3×3×3 k-mesh) and 2.0 min (2×2×2 k-mesh, spin-polarised, light settings) on 32 vCPUs.", "The learned potential PET-OMat, finite-difference Hessian to precondition DFT's relaxation (40 atoms): 9 s on 4 vCPUs (Intel Xeon).", "VASP, PBEsol relaxation (40 atoms, 2×2×2 k-mesh, 3 steps): 3.3 min on 32 vCPUs (AMD EPYC).", "VASP, PBEsol single point with band energies (40 atoms, 3×3×3 k-mesh, bands at 10 k-points): 3.5 min on 32 vCPUs (AMD EPYC).", "Together these used 5.6 vCPU-hours."]}}